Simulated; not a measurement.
{"fragment": "SiO", "formula": "SiO", "face": "Mo(110)", "about": "Part of a network of reactions for the thermal atomic layer deposition of Mo on itself. The slab was cut from the crystal at rev-vdW-DF2's lattice (a = 3.149 Å), and is 6.7 Å thick, with its lowest 50% of atoms held. In rev-vdW-DF2's tests of this slab with Cl, CO and an adatom, a finer k-mesh than the energies' moved an energy of adsorption by up to 0.03 eV (1.5%), a wider cell (where the site was the same) by 0.02 eV (0.8%), and more held layers by 0.02 eV (0.9%), where the percentages are of those energies' mean size. ", "method": "Plane-wave PAW DFT. rev-vdW-DF2 made the structures and vibrations, from starts that learned potentials proposed, and r²SCAN+rVV10, optB88-vdW and RPBE are single points on those structures. optB88-vdW is close kin to rev-vdW-DF2, so their agreement shows little, and RPBE has no dispersion, so it binds large fragments too weakly. A star marks what is adsorbed. Each fragment is alone in its cell on a clean face, where a film that grows is crowded and rough. Energies are electronic, with no zero-point energy unless they say so. The slab is Mo64, with its lowest 32 atoms held, in a cell of 1.12 nm² by 22.5 Å, with a dipole correction. Its k-mesh is 2×2 shifted for structures and 3×3 for energies, which are extrapolated from a Gaussian smearing of 0.2 eV. Each energy had a search for lower electronic states. rev-vdW-DF2's also tested for a magnet, and the other methods have spin only where it found one. Free molecules and solids were relaxed in rev-vdW-DF2 too, in cells and meshes of their own, and each method has one cutoff for them and the slab. Atoms count as bonded within 1.22 times the sum of their covalent radii plus 0.1 Å, and hollows of different stacking aren't told apart. Wavenumbers are with the slab held still, so by the reduced mass the stretch of a bond to one of its atoms is too low, by up to about half where that atom is much the lighter.", "search": "The learned potential PET-MAD relaxed 40 starts, which were made by docking it at random sites. It then tried 16 changes to the lowest. Another learned potential relaxed 48 more starts. DFT relaxed 5 of the proposed structures.", "known_errors": ["Against 9 binding energies of H, O and small molecules on Ru, Rh and Ir, derived from measurements, the mean absolute error was 0.33 eV (29% of the mean size) in rev-vdW-DF2, 0.49 (43%) in r²SCAN+rVV10, 0.33 (29%) in optB88-vdW and 0.29 (25%) in RPBE. In rev-vdW-DF2, all of them were too strong. RPBE's error is mostly that of NH₃ and two alkanes, which it binds too weakly or not at all. In rev-vdW-DF2, 7 differences between them of over 0.2 eV (0.61 on average) were 25% off, and 100% had the right sign. So rev-vdW-DF2 missed our pass mark (0.2 eV and 25%, with differences under 50% off and 85% right in sign). Trends between faces are barely tested. No measured case had a halogen, a precursor or a large ligand, or was on Mo or a compound.", "No measured case had B, Si, P, a bare cluster or a C–C scission, and the error in an energy of formation grows with each atom.", "A random 75 early fragments were searched again, about three times as hard and from another seed. In rev-vdW-DF2 that found a state over 0.1 eV lower (3% of a mean formation energy) in 6 of them, by at most 0.8 eV. The larger ones among them had had about 50 to 65 starts on PET-MAD, where later ones have 112."], "adsorption_energy_eV": {"reaction": "SiO(g) → SiO*", "rev-vdW-DF2": -3.34, "r²SCAN+rVV10": -3.79, "optB88-vdW": -3.25, "RPBE": -2.7, "range": "1.09 eV, 33% of their mean size (0.54 eV without RPBE)", "signs": "agree"}, "formation_energy_eV": {"reaction": "H2O(g) + SiH4(g) → SiO* + 3 H2(g)", "rev-vdW-DF2": -2.04, "r²SCAN+rVV10": -2.04, "optB88-vdW": -2.03, "RPBE": -1.35, "range": "0.69 eV, 37% of their mean size (0.01 eV without RPBE)", "signs": "agree"}, "desorption": {"about": "Whole, by detailed balance with an ideal gas, assuming that every collision sticks with no barrier, on 15 sites a nm². It may react sooner. The adsorbate's atoms vibrate harmonically on a rigid slab, with imaginary modes and those under 50 cm⁻¹ raised to that, which understates the entropy of what is loosely bound.", "°C": [200, 300, 400], "rev-vdW-DF2_zero_point_change_on_adsorbing_eV": 0.04, "free_energy_of_adsorption_at_10_Pa_eV": {"rev-vdW-DF2": [-2.12, -1.88, -1.63], "r²SCAN+rVV10": [-2.57, -2.33, -2.08], "optB88-vdW": [-2.04, -1.79, -1.54], "RPBE": [-1.48, -1.24, -0.99]}, "log10_rate_constant_per_s": {"rev-vdW-DF2": [-18.5, -12.5, -8.2], "r²SCAN+rVV10": [-23.3, -16.4, -11.6], "optB88-vdW": [-17.6, -11.7, -7.6], "RPBE": [-11.7, -6.8, -3.4], "range": [11.6, 9.6, 8.2], "range_without_RPBE": [5.7, 4.7, 4.0]}}, "in_rev-vdW-DF2": {"bonded": "O to 2 Mo; Si to 4 Mo", "bonds_to_the_slab_Å": {"O1–Mo(s)": [2.14, 2.15], "Si2–Mo(s)": [2.48, 2.61, 2.77, 2.95]}, "own_bonds_Å": {"O1–Si2": 1.74}, "bader_charge_e": -0.8, "bader_charges_e": {"O1": -1.35, "Si2": 0.55}, "work_function_eV": {"clean": 4.84, "with_it": 4.87}, "d_band_centre_of_the_bonded_atoms_when_clean_eV": -0.21, "largest_move_of_a_slab_atom_Å": 0.13, "wavenumbers_cm-1": "110 203 253 274 352 612", "poses_and_their_eV_above_it_on_the_structures_mesh": [["O to 2 Mo; Si to 4 Mo", 0.0], ["O to 3 Mo; Si to 4 Mo", 0.02], ["O to 3 Mo; Si to 3 Mo", 0.12]], "structure_Å": "O1 0.00 0.00 1.70; Si2 -1.71 -0.23 1.91; Mo(s) 0.31 -1.41 0.13; Mo(s) -0.62 1.21 0.03; Mo(s) -2.49 -1.56 -0.04; Mo(s) -3.29 1.14 0.09"}, "run_times": ["a search for a fragment's poses with the learned potential PET-MAD (66 atoms): 61 s on 16 vCPUs (AMD EPYC).", "relaxations with a learned potential, and not DFT (66 atoms): 5 s on one shared H100.", "rev-vdW-DF2 relaxation of a slab, 6 runs (64 to 66 atoms): 29 to 54 s each on 16 vCPUs (AMD EPYC).", "rev-vdW-DF2 single point on a slab, with a search for lower electronic states, 4 runs (64 to 66 atoms): 19 to 317 s each on 16 vCPUs (AMD EPYC).", "r²SCAN+rVV10 single point on a slab, with a search for lower electronic states, 2 runs (64 to 66 atoms): 117 to 123 s each on 16 vCPUs (AMD EPYC).", "optB88-vdW single point on a slab, with a search for lower electronic states, 2 runs (64 to 66 atoms): 37 to 39 s each on 16 vCPUs (AMD EPYC).", "RPBE single point on a slab, with a search for lower electronic states, 2 runs (64 to 66 atoms): 31 to 32 s each on 16 vCPUs (AMD EPYC).", "rev-vdW-DF2 force constants of an adsorbate by finite differences in the DFT code (66 atoms): 143 s on 16 vCPUs (AMD EPYC)."]}